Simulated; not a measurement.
{"formula": "Zn2ZrF8", "space_group": "C2/m", "property": "elastic stiffness", "method": {"name": "r²SCAN, from the stresses under strains of about 1% with the atoms relaxed, at 0 K", "program": "dft", "known_error": "In our tests of r²SCAN on semiconductors and insulators without moments, the bulk modulus was typically 6% from the measured one (167 crystals), and the shear modulus 4%, mostly too high (57)."}, "notes": ["The constants are the independent ones, in Voigt's notation, with x along a and y in the plane of a and b.", "The first three moduli are a polycrystal's, as Hill's means of Reuss's and Voigt's bounds, and they give the sound speeds and the Debye temperature. The hydrostatic bulk modulus is a single crystal's, in the limit of zero pressure. The minimum conductivity is Cahill's estimate of what vibrations alone would carry in the same solid fully disordered, at high temperature, and isn't the crystal's.", "An elastically stable crystal can still have unstable vibrations.", "The remaining notes are on the crystal's structure and ground state.", "The gap of a halide in r²SCAN is typically 25 to 35% too narrow, by our tests."], "caution": "Some of these results are doubtful; see the notes after them.", "values": {"bulk_modulus_GPa": 72.3, "shear_modulus_GPa": 25.6, "young_modulus_GPa": 68.7, "poisson_ratio": 0.34, "elastically_stable": true, "elastic_constants_GPa": {"C11": 135, "C12": 42.2, "C13": 57.5, "C22": 179, "C23": 47.4, "C33": 99.6, "C44": 26.4, "C55": 17.4, "C66": 19.4, "C15": -27.3, "C25": -3.3, "C35": -5.9, "C46": 2.3}, "density_g_per_cm3": 4.45, "hydrostatic_bulk_modulus_GPa": 66.0, "bulk_modulus_bounds_GPa": [66.0, 78.6], "shear_modulus_bounds_GPa": [20.8, 30.4], "universal_anisotropy_index": 2.5, "bulk_over_shear_modulus": 2.82, "young_moduli_along_x_y_z_GPa": [66.5, 153, 67.8], "linear_compressibilities_along_x_y_z_per_TPa": [6.89, 2.74, 5.54], "longitudinal_sound_speed_km_per_s": 4.89, "transverse_sound_speed_km_per_s": 2.4, "mean_sound_speed_km_per_s": 2.69, "debye_temperature_K": 344, "minimum_lattice_thermal_conductivity_W_per_m_K": 0.99}, "structure": {"cell": {"a": 9.373, "b": 6.984, "c": 4.269, "beta": 93.48}, "sites": [["Zn", "4i", 0.3813, 0, 0.7248], ["Zr", "2a", 0, 0, 0], ["F", "4i", 0.1735, 0, 0.7431], ["F", "4i", 0.4041, 0, 0.2419], ["F", "8j", 0.1009, 0.2109, 0.2482]], "relaxed_in": "r²SCAN", "starting_structure": "a calculated one from the Alexandria database"}, "ground_state": {"method": "r²SCAN", "program": "dft", "energy_above_hull_meV_per_atom": 71, "magnetic_order": "none"}, "notes_on_the_results": {"notes": ["The crystal is so anisotropic that its polycrystal's shear modulus, and what follows from that, is only a rough guide."]}, "run_times": {"this_property": ["r²SCAN relaxation in a fixed cell for the elastic constants, 9 runs (11 atoms, 147 k-points): from 5 s (4 steps) to 24 s (5 steps) on 16 vCPUs, summing to 1.7 min."]}}